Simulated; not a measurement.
{"formula": "Ba6RhAs2Br3", "space_group": "C2/m", "property": "relaxed structure and formation energy", "method": {"name": "r²SCAN+rVV10", "program": "dft"}, "notes": ["A learned potential took the relaxation's first steps, and DFT finished it. No distortion of lower symmetry was looked for, except any that an order of spins or orbitals brings, so the crystal may be unstable against one.", "The hull is built from a list of measured and predicted phases of these elements, in the same method. Most of those were relaxed by a learned potential and then loosely by DFT, which in a few left the potential's cell as it was.", "In our tests the cohesive energies of 22 transition metals missed by 0.4 eV per atom on average, and a compound carries its elements' errors in proportion.", "A label such as Ba1 counts that element's sites, in the structure's order.", "The formation energy is relative to bcc Ba, fcc Rh, grey As and solid Br₂.", "Our list of phases has no other structure of this formula, so none was compared.", "In our tests on compounds of Rh, Ir, Pd, Pt or Au with oxygen or a halogen, the gap in r²SCAN+rVV10 was typically 30 to 50% narrower than HSE06's, which may itself be too wide."], "structure": {"cell": {"a": 8.068, "b": 13.973, "c": 8.262, "beta": 109.03}, "sites": [["Ba", "4i", 0.2485, 0, 0.7859], ["Ba", "8j", 0.2318, 0.1602, 0.2148], ["Rh", "2a", 0, 0, 0], ["As", "4g", 0, 0.3334, 0], ["Br", "2d", 0, 0.5, 0.5], ["Br", "4h", 0, 0.1686, 0.5]], "relaxed_in": "r²SCAN+rVV10", "before_relaxation": {"source": "a calculated one from the Alexandria database", "space_group": "C2/m", "cell": {"a": 8.167, "b": 14.146, "c": 8.476, "beta": 108.76}, "sites": [["Ba", "4i", 0.2506, 0, 0.7879], ["Ba", "8j", 0.2319, 0.1608, 0.213], ["Rh", "2a", 0, 0, 0], ["As", "4g", 0, 0.3333, 0], ["Br", "2d", 0, 0.5, 0.5], ["Br", "4h", 0, 0.1673, 0.5]]}}, "values": {"formation_energy_eV_per_atom": -1.638, "energy_above_hull_meV_per_atom": 0, "cohesive_energy_eV_per_atom": 4.12, "band_gap_eV": 1.76, "gap_is_direct": false, "least_direct_gap_eV": 1.8, "density_g_per_cm3": 4.97, "volume_Å3_per_atom": 36.69, "magnetic_order": "none", "dimensions_of_bonding": 3, "is_polar": false, "nearest_neighbours_Å": {"Ba–Rh": 3.08, "Ba–As": 3.21, "Ba–Br": 3.45}, "neighbours": {"Ba1": "1 Rh at 3.08 Å, 2 As at 3.21 Å and 3 Br (2 at 3.47 and 1 at 3.58 Å)", "Ba2": "1 Rh at 3.08 Å, 2 As at 3.22 Å and 3 Br (2 at 3.45 and 1 at 3.55 Å)", "Rh": "6 Ba at 3.08 Å [octahedron, angles 87 to 93°]", "As": "6 Ba (2 at 3.21 and 4 at 3.22 Å)", "Br1": "6 Ba (4 at 3.45 and 2 at 3.58 Å)", "Br2": "6 Ba (2 at 3.45, 2 at 3.47 and 2 at 3.55 Å)"}, "lowest_mixture_of_other_formulas": [{"formula": "Ba2AsBr", "space_group": "R-3m", "share_of_atoms": 0.667, "formation_energy_eV_per_atom": -1.892, "structure_is_from": "OQMD"}, {"formula": "Ba3RhBr2", "space_group": "Immm", "share_of_atoms": 0.188, "formation_energy_eV_per_atom": -1.396, "structure_is_from": "Alexandria"}, {"formula": "Ba2Rh2Br", "space_group": "R-3m", "share_of_atoms": 0.104, "formation_energy_eV_per_atom": -0.943, "structure_is_by_analogy": true}, {"formula": "Ba3Rh", "space_group": "C2/m", "share_of_atoms": 0.042, "formation_energy_eV_per_atom": -0.191, "structure_is_by_analogy": true}], "energy_above_that_mixture_meV_per_atom": -9}, "notes_on_the_results": {"notes": ["Through its 2 As and 3 Br, each Ba shares edges with 8 Ba, and corners with 9 Ba (Ba–As/Br–Ba 80 to 180°). That count leaves out Rh.", "No moments survive from a start with parallel spins.", "The band gap is indirect, from a point near k = (0.61, 0.03, −0.44) to a point near k = (0.5, 0.03, 0.3). At their nearest, the two edges' k-points lie 0.25 Å⁻¹ apart. The least direct gap lies at the zone-boundary point k = (0.5, 0.5, 0). Here k is in the reciprocal axes of the conventional cell."], "on_the_method": {"known_error": "On compounds with a large volume per atom in our tests, it missed measured formation enthalpies by 0.06 eV per atom and volumes by 1.7% on average. Its competing phases and elements may have used any of our builds. Put on one zero, their energies agreed within 0.13 meV per atom in nine of ten, but about one magnetic run in fifty ended in another state."}}, "run_times": {"relaxation_and_ground_state": ["The learned potential PET-MAD, first guess at the structure, which DFT may not use (12 atoms): 15 s on 4 vCPUs (AMD EPYC).", "r²SCAN+rVV10 single point (12 atoms, 3×3×3 k-mesh, spin-polarised): 19 s on 4 vCPUs (AMD EPYC).", "r²SCAN+rVV10 relaxation, 2 runs (12 atoms): 10 s (3×3×3 k-mesh, 5 steps) and 12 s (100 k-points, 2 steps) on 16 vCPUs (AMD EPYC).", "r²SCAN+rVV10 single point with band energies, 3 runs (12 atoms, 3×3×3 k-mesh): from 10 s (bands at 51 k-points) to 13 s (bands at 117 k-points) on 16 vCPUs (AMD EPYC), summing to 36 s.", "Together these used 18 vCPU-minutes."]}}